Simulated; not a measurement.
{"formula": "La2Pt3Sn", "space_group": "P6_3/mmc", "property": "plasma frequency and Fermi velocity", "method": {"name": "r²SCAN", "program": "The DFT code and BoltzTraP2 26.3.1", "known_error": "In our tests on 28 metals, its plasma frequencies missed the measured ones by 13% in the median and were mostly too high, most of all in the magnets Fe and FeSn, at 1.7 and 2.6 times the measured."}, "notes": ["BoltzTraP2 interpolated the bands from 176 irreducible k-points. The sums over the Fermi surface are at 300 K, without spin–orbit coupling. The plasma frequency is Drude's, unscreened. All electrons are taken to have one mean free path λ, which isn't calculated. Correlations that make electrons heavier are left out."], "values": {"plasma_frequency_eV": 2.8, "rms_fermi_velocity_1e5_m_per_s": 3.04, "resistivity_times_mean_free_path_1e-16_ohm_m2": 24.1, "lowest_plasma_frequency_eV": 1.72, "highest_plasma_frequency_eV": 3.21, "resistivity_times_mean_free_path_along_best_axis_1e-16_ohm_m2": 19.5, "resistivity_times_mean_free_path_along_worst_axis_1e-16_ohm_m2": 46.0}, "structure": {"cell": {"a": 4.537, "c": 16.364}, "sites": [["La", "4e", 0, 0, 0.1191], ["Pt", "2c", "1/3", "2/3", 0.25], ["Pt", "4f", "1/3", "2/3", 0.5011], ["Sn", "2d", "1/3", "2/3", 0.75]], "relaxed_in": "r²SCAN", "starting_structure": "a calculated one from the Alexandria database"}, "ground_state": {"method": "r²SCAN", "program": "dft", "energy_above_hull_meV_per_atom": 77, "magnetic_order": "none"}, "notes_on_the_results": {"notes": ["The plasma frequency is 3.21 eV in the ab plane and 1.72 along c, with a root mean square of 2.80. On their own k-mesh, these sums have 0.79 states per eV and atom at the Fermi level.", "The resistivity times λ is 19.5 × 10⁻¹⁶ Ω m² in the ab plane and 46.0 along c, with a harmonic mean of 24.1."]}, "run_times": {"this_property": ["r²SCAN single point with band energies (12 atoms, 243 k-points, bands at 28 k-points): 34 s on 4 vCPUs (Intel Xeon).", "r²SCAN single point with band energies, 4 runs (12 atoms, 243 k-points): from 11 s (bands at 81 k-points) to 38 s (bands at 320 k-points) on 16 vCPUs (Intel Xeon), summing to 1.8 min.", "BoltzTraP2, band interpolation and Boltzmann transport, 3 runs (12 atoms, 8 bands): from 3 s (28 irreducible k-points) to 5 s (176 irreducible k-points) on 4 vCPUs (AMD EPYC), summing to 12 s.", "Together these used 32 vCPU-minutes."]}}